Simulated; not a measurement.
{"formula": "HoMgSn", "space_group": "I4/mmm", "property": "optical response and colour of a metal", "method": {"name": "r²SCAN", "program": "our DFT code", "known_error": "In our tests on 21 metals, its reflectance near 633 nm missed the measured one by 4 percentage points in the median, but by 19 to 28 in copper, TiN and AuAl₂, and in an earlier test by 38 in VN."}, "notes": ["The spectrum is that of independent particles, without local fields or spin–orbit coupling. The free electrons' damping isn't calculated, but taken as 0.1 eV. The transitions between bands are smeared by 0.1 eV, and their lifetimes, which would smooth peaks and dips, are left out.", "A reflectance is a flat surface's at normal incidence, and the colour is that of its mirror reflection in daylight. They and ε are means over polarisations. The film is free-standing and has that mean ε, and the sunlight is AM1.5G. The sphere is far smaller than the wavelength, and a value for a range is a mean over photon energy. The dip is the lowest clear local minimum from 390 to 750 nm, and its place is only rough.", "The 4f electrons of Ho are held in the core, so every transition from or to them is missing.", "The lowest plasmon is taken as the first energy at which ε₁ rises through zero with an ε₂ under 2, or under 5 if that zero is sharp. The strongest peak of energy loss can lie far higher. Over 8 eV ε₁ often grazes zero, so the plasmon can be many eV wide, and another zero could have counted. Its energy hasn't been tested against measurement.", "The remaining notes are on the crystal's structure and ground state.", "Ho is calculated as trivalent, with its 4f electrons held in the core, so their moment and levels are left out. Its PAW file is pslibrary's, regenerated with an added f projector that was set by agreement with VASP.", "The ground state's values with spin–orbit coupling are our DFT code's without it, plus the changes that VASP finds in r²SCAN, since our DFT code can't add it with our PAW files that hold 4f electrons in the core."], "caution": "The crystal's structure or ground state is in some doubt; see the notes after the results.", "values": {"unscreened_plasma_energy_of_free_electrons_eV": 3.21, "least_unscreened_plasma_energy_over_polarisations_eV": 2.18, "polarisation_of_plasmon_and_onset": "across c", "lowest_plasmon_eV": 13.73, "interband_onset_eV": null, "reflectance_percent": {"450 nm": 44, "550 nm": 47, "633 nm": 44, "650 nm": 44}, "permittivity_at_633_nm": {"ε1": 6.8, "ε2": 15}, "dip_in_reflectance": {"wavelength_nm": 690, "reflectance_percent": 43}, "interband_ε2": {"0.5 eV": 30, "0.75 eV": 27, "1 eV": 23, "1.25 eV": 20, "1.5 eV": 17, "2 eV": 16, "3 eV": 14, "5 eV": 7.9}, "colour_CIELAB": {"L*": 74, "a*": -2, "b*": 2, "C*": 3}, "sunlight_absorbed_by_an_opaque_piece_percent": 50, "daylight_through_a_10_nm_film_percent": 27, "width_of_hyperbolic_range_eV": 0.0, "absorption_of_a_small_sphere_in_water_um2_per_um3": {"400 to 700 nm": 14, "700 to 1350 nm": 7.1}, "mean_interband_ε2_from_800_to_2500_nm": 23}, "structure": {"cell": {"a": 4.368, "c": 15.801}, "sites": [["Ho", "4e", 0, 0, 0.1664], ["Mg", "4c", 0, 0.5, 0], ["Sn", "4e", 0, 0, 0.3633]], "relaxed_in": "r²SCAN", "starting_structure": "a calculated one from the Materials Project"}, "ground_state": {"method": "r²SCAN", "program": "our DFT code", "energy_above_hull_meV_per_atom": 0, "magnetic_order_without_4f_moments": "none"}, "notes_on_the_results": {"notes": ["The free electrons' plasma energy is 3.21 eV (3.6 across c and 2.2 along c). The plasmon is given for light polarised across c, where the crystal conducts best. That polarisation's ε₁ first rises through zero at 1.45 eV, but with an ε₂ of 13 that is too damped to count as a plasmon. The lowest zero that is sharp, or has little loss, is the plasmon at 13.73 eV.", "For light polarised across c, the ε₂ of the transitions between bands is already over 1 at 0.3 eV, the lowest energy that is looked at, so no onset is given. A clear window, in which it stays under 1 just above the plasmon, is looked for only where the plasmon lies under 5 eV.", "At 633 nm, depending on the polarisation, it reflects 43% across c and 48% along c, a contrast of 5 points.", "The absorption of a small sphere of it in water has no strong, clear peak between 0.5 and 5 eV, but rises to 64 μm² per μm³ by 5 eV. The sphere's plasmon needs ε₁ near −3.5 and a small ε₂.", "From 0.37 eV to 1.45 eV, ε₁ is negative for one polarisation and positive for another, and that is the widest of several such stretches. But to count as hyperbolic it has to be larger in size than ε₂ in both, and no such range is 0.05 eV wide. Within that stretch it comes nearest at 0.55 eV, where ε is −15 + 41i across c and 8.9 + 25i along c.", "The remaining notes are on the crystal's structure and ground state.", "Learned potentials relaxed some other structures of this formula and put them higher, and DFT didn't calculate them, so one may still be lower."]}, "run_times": {"this_property": ["Our DFT code, r²SCAN single point with independent-particle optics (6 atoms, 400 k-points, 53 empty bands): 6.5 min on 4 vCPUs (AMD EPYC)."]}}